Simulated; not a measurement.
{"formula": "MoSe2", "space_group": "P6_3/mmc", "property": "point defect", "of": {"defect": "Nb on Mo's site"}, "method": {"name": "HSE06 supercell at one k-point, with the atoms held where r²SCAN+rVV10 left them after a search in PBEsol, and corrected for its size", "program": "VASP 6.6.1, with our DFT code for the band gap and the permittivities, and pydefect 0.10.1 for the correction", "known_error": "Only two deep acceptors' levels were checked, which were 0.06 and 0.13 eV deeper than measured."}, "notes": ["Charges from +1 to −1 were calculated, in a supercell of 54 atoms whose images lie 9.9 Å apart. There, at one mean-value k-point, away from Γ, VASP relaxed nine defect structures with PBEsol, and then, with r²SCAN+rVV10, the best at each charge that the defect held. A relaxation stops, often at its first step in the second functional, once it is predicted to gain under 4 meV more in the first or 8 meV in the second, and that gain is counted. One that runs out of steps may have up to 50 meV left. The size correction (after Kumagai and Oba) uses a static permittivity of 6.5 to 16.3 by axis.", "Where Nb has a partly filled d or f shell, its levels are less sure, since its structures and spins are r²SCAN's, and a hybrid too can misplace such a shell.", "Only the nearest neighbours are listed, so longer bonds may be left out.", "The remaining notes are on the crystal's structure and ground state.", "A real form can lie above another if it is made at high pressure or temperature. DFT can also misrank two forms, as r²SCAN puts rutile above anatase, and hcp Co above bcc."], "caution": "Some of these results are doubtful; see the notes after them.", "structure": {"cell": {"a": 3.309, "c": 13.224}, "sites": [["Mo", "2b", 0, 0, 0.25], ["Se", "4f", "1/3", "2/3", 0.1248]], "relaxed_in": "r²SCAN+rVV10", "starting_structure": "a calculated one from the Materials Project"}, "values": {"host_band_gap_eV": 1.48, "stable_charges": [0, -1], "transition_levels": [{"charges": "0/-1", "above_valence_band_eV": null, "below_conduction_band_eV": null}]}, "ground_state": {"method": "r²SCAN+rVV10", "program": "our DFT code", "energy_above_hull_meV_per_atom": 6, "magnetic_order": "none"}, "notes_on_the_results": {"notes": ["The perfect crystal gains by a distortion that a defect or a carrier set off in another calculation, so it is probably unstable at 0 K, and these numbers are for the undistorted form.", "VASP then ran HSE06 on three of the defect's structures and on the perfect cell, with the atoms held. Those are the states that were stable in r²SCAN or might become so, and the hybrid hasn't tested any other charge. The valence-band top is the perfect cell's highest level, moved by r²SCAN's step from its k-point to the true top, and the gap of 1.5 eV is HSE06's by our DFT code.", "A carrier is widely spread in the hybrid. In so small a cell its exchange with itself and the size correction then make its level too deep, so that isn't settled. In our tests such acceptors came out 0.15 to 0.35 eV deeper than measured.", "As the Fermi level rises through the gap, the defect's charge goes from 0 to −1. (0/−1) isn't settled, and came out 0.27 eV above the valence-band top and 1.21 eV below the conduction-band bottom. No positive state was found to be stable in the gap (though the crossing (+1/0) lies only 0.02 eV inside the valence band).", "Counting from the valence-band top, the study from r²SCAN+rVV10's energies, in the same gap, has (0/−1) shallow, about 0.09 eV from the valence-band top by a hydrogen-like model.", "At a charge of 0, with one unpaired electron and 71% of the atoms' spin on six Mo and one Nb, it has 6 Se at 2.57 Å, where Mo had 6 Se at 2.53 Å. At a charge of −1, it has 6 Se at 2.57 Å, where Mo had 6 Se at 2.53 Å.", "At a charge of 0 a carrier has a wide orbital, which in so small a cell gains up to 0.12 eV too much by exchange with itself, so it may be bound that much less.", "The remaining notes are on the crystal's structure and ground state.", "The crystal lies 6 meV per atom above another structure of this formula, one from the Materials Project in space group R3m.", "At its size, the gap in r²SCAN+rVV10 is typically 20 to 40% too narrow, by our tests, and can be under half the real one."]}, "run_times": {"this_property": ["Our DFT code, r²SCAN single point, 2 runs (6 atoms): 4 s (98 k-points) and 5 s (363 k-points) on 4 vCPUs (Intel Xeon).", "Our DFT code, r²SCAN single point with band energies, 4 runs (6 atoms): from 3 s (98 k-points, bands at 22 k-points) to 7 s (98 k-points, bands at 70 k-points) on 4 vCPUs, summing to 19 s.", "Our DFT code, HSE06 single point with band energies (6 atoms, 128 k-points, bands at 3 k-points): 32 s on 16 vCPUs (AMD EPYC).", "Our DFT code, r²SCAN DFPT Γ-point phonons, permittivity and Born charges with their ground state (6 atoms, 128 k-points, 128-point k-mesh for the density and further k-points of its own for the field's response): 53 s on 4 vCPUs (AMD EPYC).", "pydefect, finite-size charge corrections, 11 runs: 2 s each on 4 vCPUs (AMD EPYC), summing to 22 s.", "Its runs, timed or not, include those on the perfect crystal, and the semilocal search for the defect's structures."]}}